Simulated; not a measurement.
{"formula": "La2YB10O19", "space_group": "C2", "property": "surface energy and work function", "of": {"face": "(1 1 0)", "terminations": ["O, with O at 0.47 Å and La at 0.64 Å beneath it as cut", "O, with LaYBO2 at 0.90 Å beneath it as cut"]}, "method": {"name": "r²SCAN on a slab", "program": "dft", "known_error": "In our r²SCAN tests on four faces of Fe and Ni, work functions were 0.25 to 1.0 eV too low, and Fe's mean surface energy matched measurement; other magnets' are untested."}, "notes": ["The slab was started in the crystal's magnetic order, and no other was tried at the face.", "The surface stress is rough: in our test on one face of a metal, it went from 0.8 to 1.9 N/m with the mesh and the thickness.", "The slab's two sides differ, so its energy and stress are their means, and any pair of numbers is in the order of the terminations.", "The slab is bare and stoichiometric. A learned potential (PET-OMat) chose its cut and starting positions, from which r²SCAN relaxed it, with its middle held. A reconstruction may have been missed, and no other thickness was tried.", "The remaining notes are on the crystal's structure and ground state.", "Without a U, r²SCAN can turn an insulating oxide or halide with moments into a metal.", "r²SCAN can give a metal moments that are too large, or that the real one lacks, and can choose the wrong order."], "caution": "The crystal's structure or ground state is in some doubt; see the notes after the results.", "structure": {"cell": {"a": 11.077, "b": 6.58, "c": 9.152, "beta": 91.1}, "sites": [["La", "4c", 0.1613, 0, 0.6399], ["Y", "2a", 0, 0.178, 0], ["B", "4c", 0.0407, 0.679, 0.3337], ["B", "4c", 0.068, 0.3107, 0.3753], ["B", "4c", 0.1121, 0.4412, 0.7715], ["B", "4c", 0.1768, 0.9937, 0.2934], ["B", "4c", 0.2376, 0.9883, 0.0284], ["O", "2b", 0, 0.2393, 0.5], ["O", "4c", 0.013, 0.2916, 0.7556], ["O", "4c", 0.0737, 0.8781, 0.3601], ["O", "4c", 0.0698, 0.6467, 0.7281], ["O", "4c", 0.1104, 0.5244, 0.3865], ["O", "4c", 0.1537, 0.0229, 0.1377], ["O", "4c", 0.1453, 0.4393, 0.9295], ["O", "4c", 0.1787, 0.1905, 0.3683], ["O", "4c", 0.1955, 0.014, 0.8921], ["O", "4c", 0.2133, 0.3803, 0.6823]], "relaxed_in": "r²SCAN", "starting_structure": "a guess, made by putting other elements into another crystal's structure, and relaxing or resizing it with learned potentials", "slab": {"atoms": 64, "thickness_A": 11.3, "surface_cell": {"a": 6.44, "b": 9.15, "gamma": 90.9}}}, "values": {"mean_surface_energy_J_per_m2": 0.8, "work_function_eV": [1.73, 2.23], "mean_tensile_surface_stress_averaged_over_directions_N_per_m": 0.2, "outer_atoms_move_out_from_slab_middle_A": [{"O": -0.13}, {"O": -0.09}]}, "ground_state": {"method": "r²SCAN", "program": "dft", "energy_above_hull_meV_per_atom": 66, "magnetic_order": "ferromagnetic", "kind_of_order_is_decided_in_this_method": false}, "notes_on_the_results": {"notes": ["The cut breaks 11.9 La–O (2.60 to 2.84 Å), 3.4 B–O (1.46 to 1.51 Å) and 3.4 Y–O (2.33 to 2.63 Å) bonds per nm², for the two new faces together.", "Another cut of this face gives 0.81 J/m², as the mean of its two sides.", "The remaining notes are on the crystal's structure and ground state.", "The magnetic order is undecided, since the lowest states are too close to rank with confidence.", "The ground state's Fermi level lies about 0.3 eV above a gap of about 5.8 eV, with 1 electron between them for every 32 atoms. A functional without exact exchange, or a high symmetry, can spread out a carrier that the real crystal traps."]}, "run_times": {"this_property": ["The learned potential PET-OMat, first guess at the structure, which DFT may not use (32 atoms): 25 s on 4 vCPUs (AMD EPYC).", "The learned potential PET-OMat, screening and relaxations of candidate slabs, 5 runs: from 2.3 min (at most 96 atoms, 1 face) to 12 min (at most 96 atoms, 11 faces) on 16 vCPUs (AMD EPYC), summing to 27 min.", "r²SCAN relaxation in a fixed cell, 5 runs (64 atoms, spin-polarised, cell with vacuum): from 4.8 min (24 k-points, 12 steps) to 9.6 min (36 k-points, 11 steps) on 16 vCPUs (AMD EPYC), summing to 35 min.", "r²SCAN single point, 7 runs (spin-polarised): from 2.5 min (32 atoms, 648 k-points) to 8.6 min (64 atoms, 54 k-points, cell with vacuum) on 16 vCPUs (AMD EPYC), summing to 34 min.", "r²SCAN single point with band energies (64 atoms, 54 k-points, bands at 17 k-points, spin-polarised, cell with vacuum): 7.0 min on 16 vCPUs (AMD EPYC).", "Together these used 27 vCPU-hours.", "These runs were for 4 cuts of its faces together."]}}